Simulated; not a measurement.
{"formula": "VMoO5", "space_group": "Cm", "property": "vacancy", "of": {"defect": "Mo vacancy", "charge": 0}, "method": {"name": "r²SCAN+U (U = 1 eV on V and 2.7 eV on Mo) supercell, relaxed in a fixed cell", "program": "dft", "known_error": ""}, "notes": ["Only the neutral defect was calculated, though in a crystal with a gap a charged one may cost less.", "The remaining notes are on the crystal's structure and ground state.", "r²SCAN+U can choose the wrong magnetic order, or give one to a crystal that really has none.", "A U can give moments to a compound with one d electron that really has none, as it does the metal SrVO₃, and VO₂, whose ions really pair."], "caution": "Some of these results are doubtful; see the notes after them.", "values": {"formation_energy_with_its_atom_put_in_its_element_eV": null, "element_as": null, "change_of_net_moment_muB": null}, "structure": {"cell": {"a": 9.396, "b": 3.748, "c": 6.48, "beta": 131.94}, "sites": [["V", "2a", 0, 0, 0], ["Mo", "2a", 0.1272, 0, 0.675], ["O", "2a", 0.0494, 0, 0.3445], ["O", "2a", 0.2147, 0, 0.1134], ["O", "2a", 0.4149, 0, 0.9339], ["O", "2a", 0.6853, 0, 0.7521], ["O", "2a", 0.916, 0, 0.619]], "relaxed_in": "r²SCAN+U (U = 1 eV on V and 2.7 eV on Mo)", "starting_structure": "a calculated one from the Materials Project"}, "ground_state": {"method": "r²SCAN+U", "program": "dft", "energy_above_hull_meV_per_atom": 64, "magnetic_order": "antiferromagnetic"}, "notes_on_the_results": {"notes": ["Those differ slightly, which adds to the error of any difference between the runs, and can by itself fail a check.", "Its energy isn't settled. With the atom put back, the supercell doesn't return to the crystal's state, but stays 2.53 eV above it. In a supercell of 84 atoms that repeats every 10.4 Å, the calculation gave 4.78 eV for the vacancy, against Mo's fitted energy. Relaxed again without the vacancy, the supercell stays 2.53 eV above the undistorted crystal, so the vacancy is set against the undistorted one, with only 0.05 eV taken off for that. The cell's net moment changed by 2.00 μB. A lone vacancy's energy in this crystal may be very different, so nothing here counts as a value. A learned potential (PET-OMat) gave DFT its first guess. Five further starting structures for DFT had a new bond or two between the vacancy's anions, or one anion moved into the empty site. Those gave no clearly lower form.", "The remaining notes are on the crystal's structure and ground state.", "The crystal lies 64 meV per atom above another structure of this formula, one from our own calculations in space group P4/n.", "Another structure of this formula, one from the Materials Project in space group P4/n, lies 45 meV per atom below the crystal."]}, "run_times": {"this_property": ["The learned potential PET-OMat, relaxations of a supercell with a vacancy (83 atoms, 1 defect position): 2.4 min on 16 vCPUs (AMD EPYC).", "r²SCAN+U relaxation in a fixed cell, 20 runs (8 k-points, spin-polarised): from 2.6 min (83 atoms, 10 steps) to 18 min (83 atoms, 47 steps) on 16 vCPUs (AMD EPYC), summing to 3.0 h.", "r²SCAN+U single point (14 atoms, 48 k-points, spin-polarised): 16 s on 4 vCPUs (AMD EPYC).", "r²SCAN+U single point, 4 runs (spin-polarised): from 14 s (14 atoms, 108 k-points) to 12 min (84 atoms, 18 k-points) on 16 vCPUs (AMD EPYC), summing to 16 min.", "r²SCAN+U relaxation in a fixed cell (83 atoms, 8 k-points, spin-polarised, 17 steps): 39 min on 16 vCPUs (AMD EPYC).", "r²SCAN+U relaxation in a fixed cell (83 atoms, 8 k-points, spin-polarised, 19 steps): 89 min on 32 vCPUs (AMD EPYC).", "r²SCAN+U relaxation in a fixed cell, with its SCF unconverged (83 atoms, 8 k-points, spin-polarised): 12 min on 16 vCPUs (AMD EPYC).", "Together these used 113 vCPU-hours.", "Its runs, timed or not, include those on the perfect crystal, but not any shared ones behind its element's energy."]}}